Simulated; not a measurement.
{"step": "CH4* → CH3* + H*", "face": "HfN(100)", "about": "Part of a network of reactions for the thermal atomic layer deposition of HfN on itself. The slab was cut from the crystal at rev-vdW-DF2's lattice (a = 4.529 Å), and is 6.9 Å thick, with its lowest 50% of atoms held and Hf and N outermost. In rev-vdW-DF2 it had the lowest surface energy of 6 endings with the film's own formula, of 6 low-index faces that aren't polar, each in its smallest cell. In rev-vdW-DF2's tests of this slab with Cl, CO and an adatom, a finer k-mesh than the energies' moved an energy of adsorption by up to 0.02 eV (1.1%), a wider cell (where the site was the same) by 0.01 eV (0.6%), and more held layers by 0.07 eV (3.0%), where the percentages are of those energies' mean size. Its low work function can bring the program's warning of density in the vacuum, but 7.5 Å more vacuum moved the energies of NH₃, NH₂ and Br by at most 0.001 eV (0.1% of their binding). Vibrations are taken on a rigid slab, so by the reduced mass the stretch of a bond to one of its N, other than H's, can be a quarter or more too low.", "method": "Plane-wave PAW DFT in our DFT code. rev-vdW-DF2 made the structures and vibrations, from starts that learned potentials proposed, and r²SCAN+rVV10, optB88-vdW and RPBE are single points on those structures. optB88-vdW is close kin to rev-vdW-DF2, so their agreement shows little, and RPBE has no dispersion, so it binds large fragments too weakly. A star marks what is adsorbed. Each fragment is alone in its cell on a clean face, where a film that grows is crowded and rough. Energies are electronic, with no zero-point energy unless they say so. The slab is Hf40N40, with its lowest 40 atoms held, in a cell of 1.03 nm² by 25 Å, with a dipole correction. Its k-mesh is 2×2 shifted for structures and 3×3 for energies, which are extrapolated from a Gaussian smearing of 0.2 eV. Each energy had a search for lower electronic states. rev-vdW-DF2's also tested for a magnet, and the other methods have spin only where it found one. Wavenumbers are with the slab held still, so by the reduced mass the stretch of a bond to one of its atoms is too low, by up to about half where that atom is much the lighter. Reactants and products are each at their lowest found, and apart, from runs that aren't among those timed here. Free molecules and solids were relaxed in rev-vdW-DF2 too, in cells and meshes of their own, and each method has one cutoff for them and the slab. Atoms count as bonded within 1.22 times the sum of their covalent radii plus 0.1 Å, and hollows of different stacking aren't told apart.", "search": "The learned potential PET-MAD began 18 scans and 40 guesses with the bonds half made, and refined the lowest, which it also tried at 24 other places. Another learned potential climbed from 32 copies of the lowest tops. DFT tried 2 of the lowest paths, and a lower one may exist. Moves between sites and conformers are taken to be faster than the step. One calculator jumped between all these structures, which is the likely cause of any warning on its trajectory's energy.", "known_errors": ["Against 15 barriers of small molecules on Ru, Rh, Ir and NiAl, derived from measurements (three are those of functionals that match molecular beams, one of them RPBE), the mean absolute error was 0.41 eV (46% of the mean size) in rev-vdW-DF2, 0.50 (55%) in r²SCAN+rVV10, 0.35 (39%) in optB88-vdW and 0.16 (18%) in RPBE. On average rev-vdW-DF2 put the 7 from the gas 0.56 eV (77%) too low, the 5 splittings on the surface 0.29 eV (31%) too low and the 3 recombinations 0.28 eV (22%) too high. In rev-vdW-DF2, 29 differences between them of over 0.2 eV (0.87 on average) were 58% off, and 86% had the right sign. So rev-vdW-DF2 missed our pass mark (0.2 eV and 25%, with differences under 50% off and 85% right in sign). RPBE met it. Trends between faces are barely tested. No measured case had a halogen, a precursor or a large ligand, or was on Mo or a silicide.", "A random 162 steps were searched again on PET-MAD alone, about three times as hard and from another seed. In rev-vdW-DF2 its top was over 0.1 eV lower (about 14% of a typical barrier) in 24, and that much higher in 11. Only 10 of the lower ones were converged saddles that lead to the products, and those were at most 0.5 eV lower.", "As a test of the program alone, VASP made r²SCAN+rVV10 single points on the same structures for 1099 steps of smaller fragments without spin. Its barriers differed from our DFT code's by a mean 0.004 eV (0.6% of their mean size), and by at most 0.03."], "outcome": "The top is a saddle that was converged on DFT's forces, with a negative curvature along its mode. DFT relaxations from its two sides gave the structures before and after it. Those could stop at 0.05 eV/Å, so either may be a shelf and no true minimum.", "top_above_the_reactants_eV": {"rev-vdW-DF2": 1.32, "r²SCAN+rVV10": 1.28, "optB88-vdW": 1.3, "RPBE": 1.42, "range": "0.14 eV, 11% of their mean size (0.04 eV without RPBE)"}, "top_above_the_free_molecule_eV": {"rev-vdW-DF2": 1.11, "r²SCAN+rVV10": 0.99, "optB88-vdW": 1.06, "RPBE": 1.56, "range": "0.57 eV, 48% of their mean size (0.12 eV without RPBE)", "signs": "agree"}, "reaction_energy_eV": {"rev-vdW-DF2": -0.18, "r²SCAN+rVV10": -0.5, "optB88-vdW": -0.34, "RPBE": -0.3, "range": "0.32 eV, 97% of their mean size (0.32 eV without RPBE)", "signs": "agree"}, "rates": {"about": "By transition-state theory, at kT/h over the highest in free energy of the top and the two sides, with no tunnelling, diffusion or count of equivalent paths. Where two fragments meet, a constant is per site, and is to be multiplied by both coverages. The adsorbate's atoms vibrate harmonically on a rigid slab, with imaginary modes and those under 50 cm⁻¹ raised to that, which understates the entropy of what is loosely bound.", "°C": [200, 300, 400], "forward": {"rev-vdW-DF2_zero_point_change_to_the_top_eV": -0.16, "rev-vdW-DF2_prefactor_over_the_top_at_300_°C_per_s": "3.7e+11", "log10_rate_constant_per_s": {"rev-vdW-DF2": [-0.7, 1.4, 3.0], "r²SCAN+rVV10": [-0.3, 1.7, 3.2], "optB88-vdW": [-0.6, 1.6, 3.1], "RPBE": [-1.9, 0.5, 2.1], "range": [1.6, 1.2, 1.1], "range_without_RPBE": [0.4, 0.3, 0.2]}}, "backward": {"rev-vdW-DF2_zero_point_change_to_the_top_eV": 0.01, "rev-vdW-DF2_prefactor_over_the_top_at_300_°C_per_s": "2.1e+12", "log10_rate_constant_per_s": {"rev-vdW-DF2": [-3.7, -0.9, 1.1], "r²SCAN+rVV10": [-6.8, -3.5, -1.1], "optB88-vdW": [-5.4, -2.3, -0.1], "RPBE": [-6.2, -3.0, -0.7], "range": [3.1, 2.6, 2.2], "range_without_RPBE": [3.1, 2.6, 2.2]}}, "from_the_gas": {"about": "Of an ideal gas that is trapped at every collision, and then either leaves or takes this step, on 15 sites a nm².", "collisions_per_site_and_s_at_10_Pa": [20000.0, 18000.0, 17000.0], "log10_chance_per_collision": {"rev-vdW-DF2": [-12.6, -10.7, -9.3], "r²SCAN+rVV10": [-11.3, -9.6, -8.4], "optB88-vdW": [-12.0, -10.2, -8.9], "RPBE": [-17.5, -14.7, -12.7], "range": [6.2, 5.1, 4.3], "range_without_RPBE": [1.3, 1.1, 0.9]}}}, "in_rev-vdW-DF2": {"apart": {"CH4*": "no bond to the slab", "CH3*": "C to 1 Hf", "H*": "H to 1 Hf"}, "along_the_path": {"before": {"eV_against_the_top_on_the_structures_mesh": -1.24, "parting_C1–H5_Å": 1.1, "bonded": "no bond to the slab"}, "top": {"eV_against_the_top_on_the_structures_mesh": 0.0, "parting_C1–H5_Å": 1.57, "bonded": "C to 1 Hf; H to 1 Hf"}, "after": {"eV_against_the_top_on_the_structures_mesh": -1.44, "parting_C1–H5_Å": 3.51, "bonded": "C to 1 Hf; H to 1 Hf"}}, "at_the_top": {"bonds_to_the_slab_Å": {"C1–Hf(s)": [2.43], "H5–Hf(s)": [1.98]}, "own_bonds_Å": {"C1–H2": 1.12, "C1–H3": 1.1, "C1–H4": 1.1}, "bader_charge_e": -0.58, "bader_charges_e": {"C1": -0.34, "H2": -0.03, "H3": -0.0, "H4": -0.01, "H5": -0.2}, "work_function_eV": {"clean": 2.87, "with_it": 3.08}, "d_band_centre_of_the_bonded_atoms_when_clean_eV": 1.44, "largest_move_of_a_slab_atom_Å": 0.23, "wavenumbers_cm-1": "1121i 90 126 168 337 550 670 965 1114 1348 1385 1390 2777 2977 3028", "structure_Å": "C1 0.00 0.00 2.48; H2 0.39 -1.04 2.42; H3 0.73 0.59 3.06; H4 -0.95 -0.04 3.03; H5 -0.42 1.22 1.58; Hf(s) -0.02 0.03 0.06"}}, "notes": ["In RPBE the reactant lies above the free molecule at this structure, so that method's rates here mean little.", "No barrier was sought between the gas and its adsorbed state."], "run_times": ["a search for a fragment's poses with the learned potential PET-MAD (85 atoms): 112 s on 16 vCPUs (AMD EPYC).", "a search for a step's saddles with the learned potential PET-MAD (85 atoms): 830 s on 16 vCPUs (Intel Xeon).", "rev-vdW-DF2 search for a saddle and its ends in our DFT code, with the learned potential PET-MAD choosing the steps (85 atoms): 906 s on 16 vCPUs (Intel Xeon).", "rev-vdW-DF2 relaxation of a slab in our DFT code (80 atoms): 41 s on 16 vCPUs (AMD EPYC).", "rev-vdW-DF2 single point on a slab in our DFT code, with a search for lower electronic states, 3 runs (80 to 85 atoms): 50 to 641 s each on 16 vCPUs (AMD EPYC, Intel Xeon).", "r²SCAN+rVV10 single point on a slab in our DFT code, with a search for lower electronic states, 2 runs (80 to 85 atoms): 185 to 205 s each on 16 vCPUs (AMD EPYC).", "optB88-vdW single point on a slab in our DFT code, with a search for lower electronic states, 2 runs (80 to 85 atoms): 68 to 152 s each on 16 vCPUs (AMD EPYC, Intel Xeon).", "RPBE single point on a slab in our DFT code, with a search for lower electronic states, 2 runs (80 to 85 atoms): 60 to 65 s each on 16 vCPUs (AMD EPYC).", "searches for saddles and their ends with a learned potential, and not DFT (85 atoms): 18 s on one shared H100.", "rev-vdW-DF2 force constants of an adsorbate by finite differences in our DFT code (85 atoms): 692 s on 16 vCPUs (AMD EPYC)."]}